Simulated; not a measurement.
{"formula": "SrCeScO4", "space_group": "Cmc2_1", "property": "orbital make-up of the electronic states", "method": {"name": "r²SCAN+U (U = 1 eV on Ce), with Löwdin's projections of the states", "program": "dft", "known_error": "We haven't tested it with a U on an f shell, and without a U another choice of orbitals often changes a share by 10 to 60% of itself, and typically moves a centre by 0.1 eV, or by 0.3 for an early metal's d and 0.7 for a metal's p."}, "notes": ["The DFT code projects the states on free atoms' orbitals, made orthogonal by Löwdin's method, and our own script averages over energy, so counts and shares are approximate.", "A shell's centre is the mean energy of the middle 80% of its filled states, over all its element's atoms, and its marks are the means around their 10% and 90% points. Its count includes its share of the bonds, so a formally empty shell has one too.", "What a shell has below the lowest energy that is counted, as in the 2s bands of N, O and F, is left out, so its count can be short.", "Energies are from the valence-band top, and states are counted down to −12 eV. A shell may have gaps between its marks, so its centre is a mean and needn't be a level. Weight in a distant band can pull a mark far out, and the centre too.", "The U lowers the filled states of the shell that it acts on and raises the empty ones, so these figures depend on its size.", "The shares of the highest filled and the lowest empty state are means over any states that are degenerate with them. Those within 0.3 eV can differ, since a flatter band nearby can outweigh that state.", "The rest of the states lies in shells that aren't named, such as most elements' outer s, or in no orbital, as between the atoms. Most metals' empty p shells aren't projected on, so their neighbours' counts and shares take in part of that weight.", "The empty d shell of Sr is projected on for the shares, and not for the counts.", "The d shells of Sr, Ce and Sc are wide enough to take in part of the neighbours' states, so their weight in the filled states can be too high.", "These states are calculated without spin–orbit coupling, which would split Ce 4f.", "The remaining notes are on the crystal's structure and ground state.", "In our tests on UO₂, CeO₂ and CeF₃, the gap in r²SCAN+U was about 1 to 3 eV too narrow (against the measured gaps in Chen and Kaltsoyannis, J. Phys. Chem. C 126, 11426, 2022; Lukens et al., Chemical Science, 2023; and Itoh et al., Journal of Luminescence, 2009).", "r²SCAN+U can choose the wrong magnetic order, or give one to a crystal that really has none."], "caution": "The crystal's structure or ground state is in some doubt; see the notes after the results.", "values": {"filled_shells": {"Ce 5d": {"electrons_per_atom": 1.2, "centre_eV": -4.13, "lower_mark_eV": -5.0, "upper_mark_eV": -3.1}, "Ce 4f": {"electrons_per_atom": 1.2, "centre_eV": -0.34, "lower_mark_eV": -3.3, "upper_mark_eV": 0.0}, "Sc 3d": {"electrons_per_atom": 1.2, "centre_eV": -4.26, "lower_mark_eV": -5.1, "upper_mark_eV": -3.1}, "O 2p": {"electrons_per_atom": 5.0, "centre_eV": -3.59, "lower_mark_eV": -4.9, "upper_mark_eV": -2.5}}, "shares_within_0.3_eV_of_the_valence_band_top_percent": {"Ce 4f": 97, "O 2p": 2}, "shares_within_0.3_eV_of_the_conduction_band_bottom_percent": {"Ce 4f": 94, "Ce 5d": 2, "O 2p": 1, "Sc 3d": 1, "Sr 4d": 1, "the rest": 1}, "shares_of_the_highest_filled_state_percent": {"Ce 4f": 98, "O 2p": 2}, "shares_of_the_lowest_empty_state_percent": {"Ce 4f": 89, "Sr 4d": 3, "Ce 5d": 3, "Sc 3d": 1, "O 2p": 1, "the rest": 3}, "other_spins_edge_below_the_valence_band_top_eV": 2.07, "other_spins_edge_above_the_conduction_band_bottom_eV": 0.46, "top_and_bottom_have_opposite_spins": false}, "structure": {"cell": {"a": 5.672, "b": 12.335, "c": 5.847}, "sites": [["Sr", "4a", 0, 0.1049, 0], ["Ce", "4a", 0, 0.3922, 0.026], ["Sc", "4a", 0, 0.2462, 0.5164], ["O", "4a", 0, 0.0834, 0.5779], ["O", "4a", 0, 0.4294, 0.4279], ["O", "8b", 0.2447, 0.273, 0.7709]], "relaxed_in": "r²SCAN+U (U = 1 eV on Ce)", "starting_structure": "a calculated one from the Materials Project"}, "ground_state": {"method": "r²SCAN+U", "program": "dft", "energy_above_hull_meV_per_atom": 35, "magnetic_order": "ferromagnetic", "kind_of_order_is_decided_in_this_method": false}, "notes_on_the_results": {"notes": ["The remaining notes are on the crystal's structure and ground state.", "The magnetic order is undecided, since the lowest states are too close to rank with confidence.", "The electrons with a U may settle in several states, and this is the lowest that a search found in this cell."]}, "run_times": {"this_property": ["r²SCAN+U single point with density of states, 2 runs (14 atoms, 5×5×5 k-mesh, 1,210-point k-mesh for the density of states, spin-polarised): 1.8 to 3.5 min each on 16 vCPUs (Intel Xeon).", "Of these, the runs added for the analysis of the shells (methods run: r²SCAN+U) used 56 vCPU-minutes.", "Of these, the runs added for the analysis of the band edges (methods run: r²SCAN+U) used 28 vCPU-minutes.", "A calculation may also rest on runs that weren't added for it."]}}